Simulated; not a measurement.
{"material": "amorphous SiO₂/largely crystalline HfO₂ with an oxide layer of 50% La and 50% Na", "family": "dipole layers between amorphous silica and largely crystalline hafnia", "design": {"dopant": "Na", "codopant": "La", "share": 50}, "added_cations_1e14_per_cm2": {"La": 3.63, "Na": 3.63}, "method": "Learned potentials made this structure. NEP89 quenched the two films, and PET-MAD relaxed them, and then, with every mass set to 25 u, melted the middle of the stack at 5000 K, held it at 3200 K for 4.5 ps, cooled it to 1400 K in 9 ps and then to 100 K, and relaxed it. r²SCAN at 500 eV (PAW, Γ point, dipole correction) then relaxed it for up to 12 steps, towards 0.12 eV/Å. Atoms tagged 0 stayed where the potentials put them, and those tagged 2 moved as one body. The undoped stacks' and crystalline oxides' values were calculated beforehand in the DFT code, with the same PAW files. A threshold shift is the vacuum step of a blank, which is the same stack with a layer of HfO₂, less this stack's.", "check_against_measurements": "This method missed its check: for six elements, differences between mean shifts were 0.32 V off, where 0.25 was allowed and predicting no change gives 0.44. That supports a large change's direction, and not its size. The other quantities are unchecked. No measured shift was compared for Na.", "limits": "There is no silicon channel, gate metal or fixed charge, and the layer was put at the interface by hand. The potentials have no explicit long-range electrostatics. PET-MAD's energies favour large dipoles more than r²SCAN's do, so it probably exaggerates differences between layers. The slab's free faces can set its gap. The melt's height is fixed by an assumed volume for each oxide, which the added thickness mostly repeats.", "note": "This is one small glass. Its step scatters from glass to glass by 0.6 to 1.2 V, depending on the layer, so only the mean of many is a prediction. A state's shares are as the DFT code divides it among the atoms, and another division would give other shares.", "zero_of_the_shifts": "The blank only adds HfO₂ to HfO₂, which should shift nothing, yet its vacuum step lies 0.26 ± 0.05 V from that of the stack with no layer, for an unknown cause. So the zero of these shifts is unsure by about that much, and those from the blank were mostly more negative than the measured ones.", "threshold_shift_of_all_cells_V": {"mean": -1.167, "standard_error": 0.083, "cells": 125, "mean_from_the_stack_with_no_layer": -0.897}, "r2SCAN": {"vacuum_step_hafnia_less_silica_eV": -1.118, "slab_gap_eV": 3.554, "highest_filled_state_shares": {"Si": 0.03, "O": 0.94, "Hf": 0.0, "Na": 0.02, "La": 0.01}, "lowest_empty_state_shares": {"Si": 0.0, "O": 0.4, "Hf": 0.6, "Na": 0.0, "La": 0.0}, "threshold_shift_V": -1.024, "largest_force_left_eV_per_angstrom": 0.111, "dopants": {"La": {"effective_coordination_number": 6.23, "oxygen_bond_angstrom": 2.471, "share_of_its_oxygens_on_Si": 0.48, "share_of_its_oxygens_on_Hf": 0.62}, "Na": {"effective_coordination_number": 4.27, "oxygen_bond_angstrom": 2.366, "share_of_its_oxygens_on_Si": 1.0, "share_of_its_oxygens_on_Hf": 0.12}}, "Si_O_Si_bridges": 40, "oxygens_on_one_Si": 16, "O_O_bonds": 0}, "structure_from_the_learned_potentials": {"cell_angstrom": [10.5, 10.5, 29.0], "elements": "Si Si O O O Si O Si Si O O Si O O Si O O O O O O Si O O Si Si Si Si O O O Si O O O O Si O Si O O O O O Si O O O Si O O Si O Si O O Si O O O Si O Si O O O O O Si O Si O Hf O Hf O O O O O O O O O Hf Hf Hf Hf O O O O O O O Hf Hf Hf O O O O O Hf Hf O O O O Hf O Hf O O O Hf O Hf Hf O Hf O O Hf O O O O Hf Hf Hf O Hf O O O O O Hf O Hf O O O Na O La La O Na Na Na O O La O O O O La", "tags": "1101001110111000010010110100001001100010000000110111110001011111001110111111111111212121212221121122212222212222121221221212122121211121211112221111111111111111", "positions_angstrom": [[0.592, 4.528, 13.145], [5.658, 7.491, 9.708], [6.332, 1.3, 5.415], [4.052, 4.445, 12.408], [5.314, 8.679, 8.622], [4.929, 1.329, 6.269], [4.762, 1.809, 12.082], [7.792, 3.674, 10.741], [5.008, 8.238, 14.96], [9.841, 3.925, 7.142], [6.185, 3.64, 10.914], [4.298, 2.176, 16.539], [3.317, 2.515, 15.361], [1.359, 10.039, 5.662], [8.41, 9.022, 7.609], [3.289, 8.158, 5.842], [5.456, 6.79, 6.638], [8.334, 5.038, 11.414], [3.045, 9.826, 7.855], [9.927, 9.384, 7.18], [4.367, 6.605, 10.235], [8.284, 3.799, 7.604], [2.653, 2.197, 10.569], [4.023, 8.586, 18.037], [10.483, 0.13, 6.307], [8.891, 6.206, 12.34], [7.74, 1.018, 6.189], [6.879, 6.454, 7.333], [4.402, 2.863, 6.349], [0.426, 1.409, 7.177], [1.907, 8.266, 13.338], [3.821, 6.833, 6.621], [3.861, 0.31, 5.578], [6.075, 3.542, 13.607], [10.306, 0.687, 12.544], [8.003, 7.577, 7.004], [0.567, 2.962, 7.568], [3.082, 6.84, 8.099], [2.844, 9.516, 13.71], [7.867, 2.301, 7.176], [8.279, 9.181, 9.201], [9.19, 0.723, 5.436], [6.716, 6.516, 8.952], [3.444, 5.372, 5.995], [4.472, 10.071, 8.628], [1.948, 3.514, 6.994], [8.02, 10.217, 11.603], [4.12, 0.026, 10.171], [2.856, 9.693, 6.224], [10.49, 5.984, 12.578], [8.479, 2.342, 11.324], [3.362, 5.729, 9.262], [6.406, 8.229, 10.921], [8.792, 1.048, 12.327], [8.104, 3.951, 9.196], [0.556, 2.949, 9.186], [3.469, 4.04, 6.944], [4.446, 9.141, 13.671], [7.447, 10.14, 6.971], [8.25, 5.978, 13.792], [5.248, 3.408, 12.222], [6.32, 7.401, 14.614], [1.582, 3.422, 10.389], [0.901, 3.629, 11.813], [3.98, 4.497, 8.449], [5.157, 0.792, 7.802], [2.168, 4.997, 10.086], [2.419, 9.913, 15.278], [3.538, 1.049, 11.326], [7.414, 4.981, 6.908], [7.918, 8.849, 10.791], [8.825, 7.692, 11.573], [7.468, 6.913, 19.423], [2.509, 0.417, 19.295], [7.715, 1.439, 19.366], [3.796, 7.214, 15.301], [9.457, 0.362, 19.525], [6.442, 5.178, 16.307], [5.776, 0.409, 19.477], [9.11, 5.024, 16.344], [7.91, 5.094, 18.9], [9.448, 2.892, 19.899], [2.426, 9.825, 23.576], [5.948, 8.239, 19.896], [2.424, 3.141, 22.051], [2.172, 4.303, 18.25], [5.923, 8.39, 22.056], [5.917, 9.498, 17.916], [4.174, 6.987, 21.57], [2.632, 5.832, 19.457], [9.425, 9.821, 23.581], [7.674, 9.509, 21.764], [2.423, 1.765, 23.523], [9.397, 7.814, 19.676], [4.048, 3.204, 17.93], [4.176, 0.476, 23.148], [2.459, 9.87, 17.373], [9.464, 4.071, 18.064], [2.424, 7.015, 23.526], [0.674, 9.508, 21.761], [0.677, 6.988, 21.57], [5.52, 5.814, 18.962], [0.674, 4.258, 21.758], [5.924, 3.142, 22.051], [7.675, 0.474, 23.149], [2.422, 4.574, 23.577], [7.673, 6.989, 21.57], [5.507, 9.408, 15.975], [4.173, 1.738, 21.567], [7.675, 5.725, 23.15], [0.677, 1.737, 21.565], [9.424, 3.141, 22.05], [0.358, 5.421, 18.598], [5.926, 4.57, 23.58], [5.97, 2.932, 19.816], [4.174, 5.725, 23.152], [7.676, 1.737, 21.566], [7.874, 6.615, 15.656], [0.675, 5.724, 23.148], [9.425, 7.012, 23.524], [0.658, 1.465, 19.354], [4.175, 4.259, 21.763], [2.415, 8.275, 20.046], [9.424, 8.391, 22.055], [0.732, 0.343, 17.517], [4.178, 9.511, 21.759], [9.424, 1.761, 23.519], [7.553, 0.15, 17.726], [2.426, 8.391, 22.054], [4.139, 1.636, 19.479], [0.675, 0.476, 23.147], [2.766, 0.231, 12.546], [4.122, 7.178, 19.475], [0.677, 2.925, 17.874], [5.924, 9.819, 23.585], [4.149, 0.761, 17.364], [9.425, 4.572, 23.578], [2.411, 2.919, 19.932], [6.206, 4.096, 17.987], [7.324, 7.865, 17.631], [0.878, 7.135, 19.438], [5.926, 1.759, 23.518], [7.675, 4.259, 21.761], [5.922, 7.01, 23.526], [2.792, 6.401, 12.161], [1.218, 8.163, 17.667], [7.968, 3.26, 14.863], [9.442, 9.362, 17.501], [1.893, 5.111, 13.917], [1.207, 1.719, 14.048], [10.482, 9.028, 12.574], [5.946, 0.404, 13.646], [5.813, 2.637, 16.323], [2.509, 5.207, 16.588], [1.322, 6.915, 15.405], [10.147, 3.623, 14.044], [9.499, 7.834, 15.709], [7.873, 2.783, 17.778], [7.971, 1.298, 13.701], [4.218, 4.792, 14.8]]}, "structure_after_r2SCAN": {"cell_angstrom": [10.5, 10.5, 29.0], "elements": "Si Si O O O Si O Si Si O O Si O O Si O O O O O O Si O O Si Si Si Si O O O Si O O O O Si O Si O O O O O Si O O O Si O O Si O Si O O Si O O O Si O Si O O O O O Si O Si O Hf O Hf O O O O O O O O O Hf Hf Hf Hf O O O O O O O Hf Hf Hf O O O O O Hf Hf O O O O Hf O Hf O O O Hf O Hf Hf O Hf O O Hf O O O O Hf Hf Hf O Hf O O O O O Hf O Hf O O O Na O La La O Na Na Na O O La O O O O La", "tags": "1101001110111000010010110100001001100010000000110111110001011111001110111111111111212121212221121122212222212222121221221212122121211121211112221111111111111111", "positions_angstrom": [[0.618, 4.693, 12.989], [5.678, 7.503, 9.714], [6.332, 1.3, 5.415], [3.946, 4.594, 12.214], [5.314, 8.679, 8.622], [4.929, 1.329, 6.269], [4.731, 1.954, 11.998], [7.655, 3.843, 10.715], [5.103, 8.633, 14.611], [9.841, 3.925, 7.142], [6.04, 3.781, 10.711], [4.286, 2.599, 16.291], [3.307, 2.842, 15.09], [1.359, 10.039, 5.662], [8.41, 9.022, 7.609], [3.289, 8.158, 5.842], [5.456, 6.79, 6.638], [8.089, 5.288, 11.294], [3.045, 9.826, 7.855], [9.927, 9.384, 7.18], [4.374, 6.63, 10.221], [8.284, 3.799, 7.604], [2.754, 2.323, 10.344], [4.021, 9.037, 17.717], [10.483, 0.13, 6.307], [8.888, 6.377, 12.148], [7.74, 1.018, 6.189], [6.879, 6.454, 7.333], [4.402, 2.863, 6.349], [0.426, 1.409, 7.177], [1.916, 8.505, 13.066], [3.821, 6.833, 6.621], [3.861, 0.31, 5.578], [6.049, 3.764, 13.383], [10.214, 0.84, 12.371], [8.003, 7.577, 7.004], [0.567, 2.962, 7.568], [3.082, 6.84, 8.099], [2.825, 9.767, 13.472], [7.867, 2.301, 7.176], [8.279, 9.181, 9.201], [9.19, 0.723, 5.436], [6.716, 6.516, 8.952], [3.444, 5.372, 5.995], [4.472, 10.071, 8.628], [1.948, 3.514, 6.994], [7.886, 10.414, 11.521], [4.135, 0.064, 10.147], [2.856, 9.693, 6.224], [10.465, 5.995, 12.182], [8.309, 2.59, 11.487], [3.379, 5.74, 9.253], [6.402, 8.266, 10.924], [8.681, 1.184, 12.332], [8.104, 3.951, 9.196], [0.556, 2.949, 9.186], [3.469, 4.04, 6.944], [4.444, 9.527, 13.364], [7.447, 10.14, 6.971], [8.334, 6.21, 13.637], [5.154, 3.57, 12.055], [6.489, 7.928, 14.246], [1.612, 3.485, 10.328], [1.05, 3.625, 11.814], [3.98, 4.497, 8.449], [5.157, 0.792, 7.802], [2.108, 5.071, 10.0], [2.397, 10.169, 15.025], [3.555, 1.19, 11.19], [7.414, 4.981, 6.908], [7.863, 8.994, 10.791], [8.89, 7.903, 11.492], [7.476, 7.437, 19.113], [2.503, 0.92, 19.0], [7.702, 1.924, 19.058], [3.946, 7.552, 14.94], [9.448, 0.867, 19.191], [6.419, 5.649, 16.015], [5.782, 0.9, 19.199], [9.091, 5.418, 16.068], [7.908, 5.607, 18.614], [9.443, 3.393, 19.608], [2.42, 10.348, 23.264], [5.938, 8.746, 19.578], [2.417, 3.664, 21.739], [2.164, 4.79, 17.997], [5.917, 8.913, 21.744], [5.899, 9.982, 17.596], [4.168, 7.51, 21.258], [2.606, 6.333, 19.194], [9.419, 10.344, 23.269], [7.667, 10.032, 21.452], [2.417, 2.288, 23.211], [9.383, 8.33, 19.361], [4.002, 3.63, 17.642], [4.17, 0.999, 22.836], [2.446, 10.318, 17.116], [9.465, 4.568, 17.797], [2.418, 7.539, 23.214], [0.668, 10.032, 21.449], [0.671, 7.511, 21.258], [5.51, 6.309, 18.654], [0.668, 4.782, 21.446], [5.918, 3.665, 21.739], [7.669, 0.998, 22.837], [2.415, 5.097, 23.265], [7.666, 7.512, 21.258], [5.507, 9.83, 15.647], [4.167, 2.261, 21.255], [7.668, 6.248, 22.838], [0.67, 2.26, 21.253], [9.418, 3.664, 21.738], [0.363, 5.947, 18.24], [5.919, 5.093, 23.268], [5.954, 3.437, 19.513], [4.167, 6.248, 22.84], [7.669, 2.26, 21.254], [7.895, 7.036, 15.402], [0.669, 6.248, 22.836], [9.418, 7.535, 23.212], [0.652, 1.956, 19.043], [4.168, 4.782, 21.451], [2.407, 8.79, 19.728], [9.418, 8.914, 21.743], [0.744, 0.845, 17.197], [4.171, 10.034, 21.447], [9.418, 2.284, 23.207], [7.522, 0.646, 17.412], [2.419, 8.915, 21.742], [4.144, 2.108, 19.194], [0.669, 0.999, 22.835], [2.614, 0.468, 12.33], [4.115, 7.657, 19.17], [0.677, 3.422, 17.595], [5.917, 10.342, 23.273], [4.202, 1.167, 17.09], [9.419, 5.095, 23.266], [2.409, 3.422, 19.643], [6.206, 4.6, 17.71], [7.324, 8.351, 17.306], [0.862, 7.643, 19.134], [5.919, 2.282, 23.206], [7.669, 4.782, 21.449], [5.915, 7.534, 23.214], [2.684, 6.614, 11.966], [1.201, 8.659, 17.374], [7.971, 3.597, 14.651], [9.428, 9.884, 17.095], [1.838, 5.443, 13.742], [1.146, 1.918, 13.774], [10.814, 9.376, 11.75], [5.813, 0.927, 13.83], [5.784, 3.109, 16.071], [2.586, 5.666, 16.344], [1.327, 7.329, 15.176], [10.174, 3.825, 13.924], [9.55, 8.192, 15.497], [7.87, 3.275, 17.488], [7.99, 1.411, 13.784], [4.211, 5.137, 14.549]]}, "run_times": ["melt and quench of 2 cells with the learned potential PET-MAD, 64 runs (160 atoms): 2,275 to 6,032 s each on 4 vCPUs (AMD EPYC, Intel Xeon).", "r²SCAN relaxation, 125 runs (160 atoms): 146 to 963 s each on 16 vCPUs (AMD EPYC, Intel Xeon).", "HSE06 single point, 4 runs (160 atoms): 442 to 851 s each on 16 vCPUs (AMD EPYC, Intel Xeon)."]}